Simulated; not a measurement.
{"formula": "HfCrCo", "space_group": "Amm2", "property": "plasma frequency and Fermi velocity", "method": {"name": "r²SCAN", "program": "The DFT code and BoltzTraP2 26.3.1", "known_error": "In our tests on 28 metals, its plasma frequencies missed the measured ones by 13% in the median and were mostly too high, most of all in the magnets Fe and FeSn, at 1.7 and 2.6 times the measured."}, "notes": ["BoltzTraP2 interpolated the bands from 354 irreducible k-points. The sums over the Fermi surface are at 300 K, without spin–orbit coupling, averaged over magnetic domains. The plasma frequency is Drude's, unscreened. All electrons are taken to have one mean free path λ, which isn't calculated. Correlations that make electrons heavier are left out.", "These are the figures of the magnetic order that is given, and can change much with that order.", "The remaining notes are on the crystal's structure and ground state.", "r²SCAN puts the magnetic metals Cr, Fe and Co too low in energy beside many of their compounds, so one that has been made can seem unstable, most of all where that element is among its competing phases.", "r²SCAN can give a metal moments that are too large, or that the real one lacks, and can choose the wrong order."], "caution": "The crystal's structure or ground state is in some doubt; see the notes after the results.", "structure": {"cell": {"a": 8.187, "b": 4.885, "c": 8.748}, "sites": [["Hf", "4c", 0.1912, 0, 0], ["Hf", "4c", 0.3165, 0, 0.3309], ["Cr", "2a", 0, 0, 0.4956], ["Cr", "2b", 0.5, 0, 0.829], ["Cr", "4d", 0, 0.244, 0.2482], ["Co", "4c", 0.2511, 0, 0.6633], ["Co", "4e", 0.5, 0.2464, 0.0806]], "relaxed_in": "r²SCAN", "starting_structure": "a calculated one, made by putting other elements into a structure from the Materials Project or the Crystallography Open Database and relaxing it with the learned potential PET-OMat"}, "values": {"plasma_frequency_eV": 2.04, "rms_fermi_velocity_1e5_m_per_s": 1.61, "resistivity_times_mean_free_path_1e-16_ohm_m2": 21.1, "lowest_plasma_frequency_eV": 1.74, "highest_plasma_frequency_eV": 2.24, "resistivity_times_mean_free_path_along_best_axis_1e-16_ohm_m2": 17.9, "resistivity_times_mean_free_path_along_worst_axis_1e-16_ohm_m2": 29.1, "spin_polarisation_of_current_percent": 5}, "ground_state": {"method": "r²SCAN", "program": "dft", "energy_above_hull_meV_per_atom": 197, "magnetic_order": "ferrimagnetic"}, "notes_on_the_results": {"notes": ["The plasma frequency is 2.24 eV along c, 2.11 along b and 1.74 along a, with a root mean square of 2.04.", "The resistivity times λ is 17.9 × 10⁻¹⁶ Ω m² along c, 19.2 along b and 29.1 along a, with a harmonic mean of 21.1.", "The mean plasma frequency is 1.48 eV for the majority spin and 1.41 eV for the minority spin, which add in squares. In these sums the two spins have 0.47 and 0.43 states per eV and atom, with root-mean-square velocities of 1.61 and 1.60 × 10⁵ m/s. With one relaxation time, the current's spin polarisation is 5%, in favour of the majority spin.", "The remaining notes are on the crystal's structure and ground state.", "In its magnetic order, a distortion strains the crystal by up to 1.2% and shifts atoms by up to 0.03 Å, which is averaged out in the structure that is given."]}, "run_times": {"this_property": ["r²SCAN single point with band energies, 3 runs (12 atoms, 480 k-points, spin-polarised): from 1.7 min (bands at 138 k-points) to 2.0 min (bands at 354 k-points) on 16 vCPUs (AMD EPYC), summing to 5.6 min.", "BoltzTraP2, band interpolation and Boltzmann transport, 2 runs (12 atoms, 19 bands): 6 s (138 irreducible k-points) and 6 s (354 irreducible k-points) on 4 vCPUs (AMD EPYC).", "Together these used 90 vCPU-minutes."]}}